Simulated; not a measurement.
{"formula": "CuFe2F8·2H2O", "space_group": "C2/c", "property": "dielectric response", "method": {"name": "r²SCAN+U (U = 2.5 eV on Fe) finite displacements for the vibrations and the Born charges, by forces and Berry phases, and HSE06 perturbation theory for the electronic permittivity, at 0 K, in its magnetic order", "program": "dft", "known_error": "In our tests of this method on magnetic insulators in which HSE06 gave a value, most of them with a U, the electronic permittivity was typically 5% from the measured one (12 crystals, whose mean errors reached 10%), and the static one typically 7% (15, many measured at room temperature, whose mean errors reached 21%), but no tested crystal was molecular or hydrogen-bonded."}, "notes": ["Perturbation theory here doesn't take r²SCAN with spin, so the electronic permittivity is HSE06's, on the same structure.", "Harmonic stretches of bonds to H lie several per cent above the real ones.", "Any group that turns in the real crystal, and would add to the static permittivity, is held here in one orientation.", "The indices and the reflectance, at normal incidence, hold well below the gap and above the vibrations, and the polarisability is by Clausius and Mossotti's relation. A single permittivity is a mean over directions, and the single index and the reflectance follow from the mean electronic permittivity. The principal indices are listed lowest first, and the birefringence is their spread.", "Tensors have x along a and y in the plane of a and b, and a Born tensor is that of the atom at its site's listed position, with a row for each direction of the field. An element's sites are numbered in the structure's order.", "The listed frequencies are harmonic, at Γ and transverse, with each degenerate set given once. Stability away from Γ wasn't calculated.", "The remaining notes are on the crystal's structure and ground state.", "r²SCAN+U can choose the wrong magnetic order, or give one to a crystal that really has none."], "caution": "Some of these results are doubtful; see the notes after them.", "values": {"static_permittivity": 7.52, "electronic_permittivity": 2.39, "ionic_permittivity": 5.13, "refractive_index": 1.55, "principal_refractive_indices": [1.537, 1.543, 1.557], "birefringence": 0.02, "reflectance_below_the_gap": 0.046, "electronic_polarisability_Å3_per_formula_unit": 13.9, "static_permittivity_tensor": [[6.72, 0, -0.14], [0, 8.56, 0], [-0.14, 0, 7.27]], "electronic_permittivity_tensor": [[2.42, 0, -0.01], [0, 2.36, 0], [-0.01, 0, 2.38]], "born_charges_e": [{"site": "Cu", "mean": 1.95, "tensor": [[2.1, -0.04, -0.03], [-0.05, 1.76, -0.15], [-0.05, -0.41, 1.97]]}, {"site": "Fe", "mean": 3.69, "tensor": [[3.75, -0.3, -0.02], [0.29, 3.75, -0.16], [-0.02, -0.08, 3.57]]}, {"site": "O", "mean": -0.95, "tensor": [[-1.19, 0.03, -0.03], [-0.02, -0.8, -0.07], [0.03, -0.21, -0.85]]}, {"site": "H1", "mean": 0.59, "tensor": [[0.6, -0.4, -0.27], [-0.23, 0.57, 0.12], [-0.3, 0.26, 0.61]]}, {"site": "H2", "mean": 0.59, "tensor": [[0.59, 0.33, 0.33], [0.21, 0.55, 0.1], [0.3, 0.21, 0.62]]}, {"site": "F1", "mean": -1.25, "tensor": [[-2.42, 0, -0.04], [0, -0.7, 0], [0.07, 0, -0.64]]}, {"site": "F2", "mean": -1.26, "tensor": [[-2.45, 0, 0.06], [0, -0.72, 0], [-0.07, 0, -0.61]]}, {"site": "F3", "mean": -1.26, "tensor": [[-0.71, 0.01, -0.02], [0.01, -2.43, 0.05], [-0.01, -0.07, -0.64]]}, {"site": "F4", "mean": -1.11, "tensor": [[-0.62, 0.03, 0.02], [-0.02, -0.84, 0.32], [0.01, 0.43, -1.87]]}, {"site": "F5", "mean": -1.27, "tensor": [[-1.02, 0.05, 0], [-0.01, -0.97, 0.07], [0.01, -0.06, -1.81]]}], "infrared_active_frequencies_cm-1": [41, 50, 67, 81, 84, 101, 113, 124, 133, 148, 154, 161, 164, 172, 180, 193, 214, 220, 223, 239, 245, 260, 271, 296, 303, 327, 354, 370, 375, 445, 447, 448, 505, 506, 507, 513, 520, 538, 540, 547, 571, 628, 631, 806, 812, 1625, 1626, 3452, 3452, 3550, 3571], "permittivity_that_each_adds": [0.66, 0.06, 0.04, 0.03, 0.13, 0.04, 0.03, 0.0, 0.31, 0.14, 0.21, 0.0, 0.16, 0.0, 0.23, 0.1, 0.19, 0.95, 0.13, 0.0, 0.11, 0.05, 0.16, 0.01, 0.0, 0.05, 0.02, 0.04, 0.03, 0.19, 0.03, 0.0, 0.06, 0.02, 0.17, 0.33, 0.27, 0.02, 0.01, 0.0, 0.09, 0.0, 0.03, 0.01, 0.0, 0.01, 0.0, 0.02, 0.0, 0.01, 0.01], "other_optical_frequencies_cm-1": [23, 48, 52, 62, 74, 90, 94, 132, 157, 164, 167, 169, 179, 191, 205, 205, 221, 228, 247, 254, 270, 285, 294, 303, 372, 376, 402, 433, 448, 460, 461, 513, 518, 523, 523, 533, 573, 626, 649, 661, 756, 756, 1687, 1688, 3481, 3483, 3502, 3503], "highest_polar_longitudinal_frequency_cm-1": 3589}, "structure": {"cell": {"a": 7.521, "b": 7.523, "c": 13.001, "beta": 90.26}, "sites": [["Cu", "4c", 0.25, 0.25, 0], ["Fe", "8f", 0.2497, 0.0578, 0.2529], ["O", "8f", 0.0041, 0.2646, 0.4914], ["H", "8f", 0.0782, 0.1753, 0.4578], ["H", "8f", 0.0788, 0.3373, 0.5364], ["F", "4e", 0, 0.1175, 0.25], ["F", "4e", 0, 0.5026, 0.25], ["F", "8f", 0.1923, 0.1909, 0.7417], ["F", "8f", 0.2499, 0.4255, 0.8956], ["F", "8f", 0.246, 0.0495, 0.4]], "relaxed_in": "r²SCAN+U (U = 2.5 eV on Fe)", "starting_structure": "a measured one from the Crystallography Open Database"}, "ground_state": {"method": "r²SCAN+U", "program": "dft", "energy_above_hull_meV_per_atom": 0, "magnetic_order": "antiferromagnetic"}, "notes_on_the_results": {"notes": ["Of the 5.13 that the ions add to the mean permittivity, 0.95 comes from the vibration at 220 cm⁻¹ (kinetic energy 65% F, 22% Fe and 10% Cu) and 0.66 from that at 41 cm⁻¹ (58% F and 34% Cu). The polar vibrations' mean frequency, weighted by what each adds and taken over inverse squares, is 97 cm⁻¹.", "The lowest optical vibration's kinetic energy is 61% F and 36% O, and the highest one's 92% H.", "The lowest vibration at Γ, at 23 cm⁻¹, is too near zero to tell whether the crystal would distort.", "The structure's symmetry forbids piezoelectricity.", "For comparison, the crystal was relaxed again and calculated wholly in PBEsol, with a U of 7 eV on Cu and 3.5 eV on Fe. Its volume there is 1.7% larger. Its gap on the k-mesh is then 3.02 eV. That gives a mean electronic permittivity of 2.78 and no firm static one, with the lowest vibration at 20 cm⁻¹. That relaxation, and any run in PBEsol with phonons or Berry phases, count in this record's times, but not in its values.", "The remaining notes are on the crystal's structure and ground state.", "The crystal has moments on Cu, which has no U, and in our tests on such compounds the gap in r²SCAN+U was typically a third of HSE06's."]}, "run_times": {"this_property": ["r²SCAN+U finite-difference Γ-point phonons with their ground state (34 atoms, 48 k-points, spin-polarised): 27 min on 16 vCPUs (AMD EPYC).", "r²SCAN+U single point with Berry-phase polarisation, 52 runs (34 atoms, 108 k-points, spin-polarised): 33 to 94 s each on 16 vCPUs, summing to 51 min.", "HSE06 single point (34 atoms, 16 k-points, spin-polarised): 59 s on 16 vCPUs (AMD EPYC).", "HSE06 DFPT permittivity and Born charges with their ground state (34 atoms, 16 k-points, further k-points of its own for the field's response, spin-polarised): 14 min on 32 vCPUs (AMD EPYC).", "PBEsol+U single point, 3 runs (34 atoms, spin-polarised): from 9 s (30 k-points) to 27 s (100 k-points) on 16 vCPUs (AMD EPYC), summing to 47 s.", "PBEsol+U search for the lowest filling of the orbitals (34 atoms, 9 k-points, spin-polarised, light settings): 38 s on 4 vCPUs (Intel Xeon).", "PBEsol+U relaxation (34 atoms, 30 k-points, spin-polarised, 8 steps): 24 s on 16 vCPUs (AMD EPYC).", "PBEsol+U single point with band energies, 2 runs (34 atoms, 100 k-points, spin-polarised): 32 s (bands at 42 k-points) and 39 s (bands at 77 k-points) on 16 vCPUs (AMD EPYC).", "PBEsol+U DFPT Γ-point phonons, permittivity and Born charges with their ground state (34 atoms, 30 k-points, further k-points of its own for the field's response, spin-polarised): 3.5 min on 16 vCPUs (AMD EPYC).", "Together these used 30 vCPU-hours."]}}